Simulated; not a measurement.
{"formula": "InTeSe", "space_group": "P2_1/c", "property": "infrared spectrum", "method": {"name": "r²SCAN+rVV10, from the harmonic vibrations at Γ and the Born charges, with the response to a field in r²SCAN", "program": "dft", "known_error": "In our tests of r²SCAN on 200 measured infrared and Raman lines of 41 crystals, half of the frequencies were within 1.6% and nine in ten within 7%, soft ones worst, but no intensity was compared with a measurement."}, "notes": ["By symmetry, the optical modes are 9Ag + 9Bg, seen in Raman spectra alone; and 8Au + 7Bu, seen in infrared spectra alone.", "Only a few kinds of bond are examined in naming a mode's motion, so it may also stretch others.", "The lines are at their harmonic, transverse frequencies. Stability away from Γ wasn't calculated. Intensities are areas, averaged over directions and for a mole of the formula as it's written. A relative one has the largest as 100, and is null where symmetry forbids the line. Brackets give the direction of the field that is absorbed. Only the main shares of the kinetic energy are given.", "The values leave out spin–orbit coupling.", "The remaining notes are on the crystal's structure and ground state.", "Without spin–orbit coupling, a narrow gap in r²SCAN+rVV10 of a compound of Sb, Te, Hg or Tl can be too wide as well as too narrow."], "values": {"infrared_active_lines": 15, "strongest_line_cm-1": 177, "its_intensity_km_per_mol": 115, "total_intensity_km_per_mol": 499, "highest_polar_longitudinal_frequency_cm-1": 198, "lines": [{"frequency_cm-1": 47, "symmetry": "Au (∥ b)", "relative_intensity": 3, "raman_active": false, "kinetic_energy": "In 57%, Te 23%, Se 21%"}, {"frequency_cm-1": 48, "symmetry": "Ag", "relative_intensity": null, "raman_active": true, "kinetic_energy": "Te 60%, In 39%"}, {"frequency_cm-1": 49, "symmetry": "Bg", "relative_intensity": null, "raman_active": true, "kinetic_energy": "In 53%, Te 37%"}, {"frequency_cm-1": 56, "symmetry": "Au (∥ b)", "relative_intensity": 65, "raman_active": false, "kinetic_energy": "Te 83%"}, {"frequency_cm-1": 60, "symmetry": "Ag", "relative_intensity": null, "raman_active": true, "kinetic_energy": "In 68%, Te 19%"}, {"frequency_cm-1": 63, "symmetry": "Bu (⊥ b)", "relative_intensity": 10, "raman_active": false, "kinetic_energy": "Te 57%, Se 25%, In 18%"}, {"frequency_cm-1": 64, "symmetry": "Ag", "relative_intensity": null, "raman_active": true, "kinetic_energy": "In 62%, Te 20%, Se 17%"}, {"frequency_cm-1": 67, "symmetry": "Bg", "relative_intensity": null, "raman_active": true, "kinetic_energy": "In 49%, Te 46%"}, {"frequency_cm-1": 68, "symmetry": "Bu (⊥ b)", "relative_intensity": 0, "raman_active": false, "kinetic_energy": "In 51%, Se 25%, Te 24%"}, {"frequency_cm-1": 73, "symmetry": "Bg", "relative_intensity": null, "raman_active": true, "kinetic_energy": "Te 78%, In 15%"}, {"frequency_cm-1": 74, "symmetry": "Au (∥ b)", "relative_intensity": 7, "raman_active": false, "kinetic_energy": "Se 46%, In 37%, Te 16%"}, {"frequency_cm-1": 77, "symmetry": "Ag", "relative_intensity": null, "raman_active": true, "kinetic_energy": "Te 95%"}, {"frequency_cm-1": 81, "symmetry": "Bu (⊥ b)", "relative_intensity": 29, "raman_active": false, "kinetic_energy": "Se 66%, Te 30%"}, {"frequency_cm-1": 83, "symmetry": "Au (∥ b)", "relative_intensity": 25, "raman_active": false, "kinetic_energy": "Se 52%, Te 33%"}, {"frequency_cm-1": 85, "symmetry": "Bg", "relative_intensity": null, "raman_active": true, "kinetic_energy": "In 44%, Te 30%, Se 26%"}, {"frequency_cm-1": 129, "symmetry": "Au (∥ b)", "relative_intensity": 6, "raman_active": false, "kinetic_energy": "Se 61%, Te 38%"}, {"frequency_cm-1": 131, "symmetry": "Ag", "relative_intensity": null, "raman_active": true, "kinetic_energy": "Te 50%, Se 39%"}, {"frequency_cm-1": 140, "symmetry": "Bu (⊥ b)", "relative_intensity": 3, "raman_active": false, "kinetic_energy": "Te 55%, Se 35%"}, {"frequency_cm-1": 140, "symmetry": "Bg", "relative_intensity": null, "raman_active": true, "kinetic_energy": "Te 61%, Se 25%"}, {"frequency_cm-1": 147, "symmetry": "Ag", "relative_intensity": null, "raman_active": true, "kinetic_energy": "Se 96%"}, {"frequency_cm-1": 152, "symmetry": "Bg", "relative_intensity": null, "raman_active": true, "kinetic_energy": "Se 84%", "motion": "stretches Se–Se"}, {"frequency_cm-1": 153, "symmetry": "Bu (⊥ b)", "relative_intensity": 56, "raman_active": false, "kinetic_energy": "Se 54%, In 45%", "motion": "stretches In–Se"}, {"frequency_cm-1": 153, "symmetry": "Au (∥ b)", "relative_intensity": 5, "raman_active": false, "kinetic_energy": "Se 38%, In 38%, Te 24%", "motion": "stretches In–Se"}, {"frequency_cm-1": 169, "symmetry": "Ag", "relative_intensity": null, "raman_active": true, "kinetic_energy": "In 54%, Te 42%"}, {"frequency_cm-1": 169, "symmetry": "Bu (⊥ b)", "relative_intensity": 39, "raman_active": false, "kinetic_energy": "In 54%, Te 41%"}, {"frequency_cm-1": 171, "symmetry": "Au (∥ b)", "relative_intensity": 73, "raman_active": false, "kinetic_energy": "Se 46%, In 44%", "motion": "stretches In–Se"}, {"frequency_cm-1": 175, "symmetry": "Bg", "relative_intensity": null, "raman_active": true, "kinetic_energy": "Se 74%, In 22%", "motion": "stretches In–Se"}, {"frequency_cm-1": 177, "symmetry": "Bu (⊥ b)", "relative_intensity": 100, "raman_active": false, "kinetic_energy": "In 47%, Se 40%", "motion": "stretches In–Se"}, {"frequency_cm-1": 186, "symmetry": "Ag", "relative_intensity": null, "raman_active": true, "kinetic_energy": "Se 80%, In 20%", "motion": "stretches In–Se"}, {"frequency_cm-1": 187, "symmetry": "Au (∥ b)", "relative_intensity": 13, "raman_active": false, "kinetic_energy": "In 58%, Te 34%"}, {"frequency_cm-1": 191, "symmetry": "Ag", "relative_intensity": null, "raman_active": true, "kinetic_energy": "Se 50%, In 38%"}, {"frequency_cm-1": 192, "symmetry": "Bg", "relative_intensity": null, "raman_active": true, "kinetic_energy": "In 40%, Se 39%, Te 21%"}, {"frequency_cm-1": 198, "symmetry": "Bg", "relative_intensity": null, "raman_active": true, "kinetic_energy": "In 55%, Se 30%", "motion": "stretches In–Se"}]}, "structure": {"cell": {"a": 8.142, "b": 6.38, "c": 7.414, "beta": 107.22}, "sites": [["In", "4e", 0.1875, 0.159, 0.3659], ["Te", "4e", 0.357, 0.0284, 0.7305], ["Se", "4e", 0.0991, 0.6417, 0.6013]], "relaxed_in": "r²SCAN+rVV10", "starting_structure": "a calculated one from the Alexandria database"}, "ground_state": {"method": "r²SCAN+rVV10", "program": "dft", "energy_above_hull_meV_per_atom": 105, "magnetic_order": "none"}, "notes_on_the_results": {"notes": ["The Born charges, as means over directions and each element's atoms, are 2.73 for In, −2.13 for Te and −0.60 for Se. A line's dipole needn't follow from the mean Born charges, since their principal values run from 1.83 to 3.79 for In, from −3.71 to −0.75 for Te and from −2.42 to 2.00 for Se."]}, "run_times": {"this_property": ["r²SCAN+rVV10 finite-difference Γ-point phonons with their ground state (12 atoms, 60 k-points): 9 s on one H100 GPU.", "r²SCAN DFPT permittivity and Born charges with their ground state (12 atoms, 60 k-points, further k-points of its own for the field's response): 1.8 min on 16 vCPUs (AMD EPYC).", "Together these used 28 vCPU-minutes and 9 s of an H100."]}}